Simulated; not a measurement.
{"formula": "ZnSn3(P2O7)2", "space_group": "P2_1/c", "property": "Mössbauer parameters", "of": {"nucleus": "119Sn"}, "method": {"name": "r²SCAN", "program": "dft", "known_error": "In our tests its isomer shifts missed 27 measured ones by 0.12 mm/s on average, and its splittings were typically a quarter off, and too large for tin(II)."}, "notes": ["The parameters are for atoms at rest. Velocities are for the γ ray of 23.87 keV. The splitting has the sign of eQVzz, for the excited level's tabulated quadrupole moment Q of −132 mb (Stone, IAEA, INDC(NDS)-0833, 2021). A site's number counts its element's sites in the structure's order.", "The isomer shift is against CaSnO₃ or SnO₂, from the density at the nucleus by a straight line that is fitted to the measured shifts of 27 sites. How well it ranks similar crystals hasn't been tested.", "Spin–orbit coupling is left out, which can move the gradients at and beside Sn. In our tests it moved some heavy elements' by next to nothing, and Bi's in Bi₂Se₃ by over half.", "The remaining notes are on the crystal's structure and ground state.", "The gap of an oxide of Zn, Cd, In or tetravalent Sn in r²SCAN is often half the real one."], "values": {"sites": {"Sn1": {"isomer_shift_mm_per_s": 4.18, "quadrupole_splitting_mm_per_s": 0.57, "Vzz_1e21_V_per_m2": -6.44, "asymmetry": 0.62, "Vzz_axis": "at 49° to its shortest bond (to O)"}, "Sn2": {"isomer_shift_mm_per_s": 3.08, "quadrupole_splitting_mm_per_s": 2.37, "Vzz_1e21_V_per_m2": -28.0, "asymmetry": 0.35, "Vzz_axis": "at 45° to its shortest bond (to O)"}}, "mean_isomer_shift_mm_per_s": 3.45}, "structure": {"cell": {"a": 8.476, "b": 7.509, "c": 9.747, "beta": 102.37}, "sites": [["Zn", "2a", 0, 0, 0], ["Sn", "2b", 0.5, 0, 0], ["Sn", "4e", 0.2952, 0.1403, 0.4692], ["P", "4e", 0.0574, 0.0554, 0.697], ["P", "4e", 0.3078, 0.7134, 0.1752], ["O", "4e", 0.0921, 0.0865, 0.8556], ["O", "4e", 0.1305, 0.6336, 0.1739], ["O", "4e", 0.1209, 0.5402, 0.866], ["O", "4e", 0.14, 0.1969, 0.6236], ["O", "4e", 0.2682, 0.6105, 0.5979], ["O", "4e", 0.388, 0.5765, 0.0938], ["O", "4e", 0.4041, 0.7258, 0.3235]], "relaxed_in": "r²SCAN", "starting_structure": "a calculated one from the Materials Project"}, "ground_state": {"method": "r²SCAN", "program": "dft", "energy_above_hull_meV_per_atom": 88, "magnetic_order": "none"}, "notes_on_the_results": {"notes": ["By Löwdin's projections, Sn1's valence shell holds 1.85 s and 1.23 p electrons, of which the p orbital along the axis of Vzz holds 0.52 electrons, and the two across it 0.36 each on average; Sn2's valence shell holds 1.59 s and 1.30 p electrons, of which the p orbital along the axis of Vzz holds 0.62 electrons, and the two across it 0.34 each on average. These counts move charge from anions to cations, so they compare only between sites with like neighbours, and to about 0.03 electron. In our tests such counts followed large changes of a gradient, but not always those of about 10%. In a few test crystals an s electron was worth about +3.6 mm/s of shift, and a p electron −0.4."]}, "run_times": {"this_property": ["r²SCAN single point with electric field gradients (44 atoms, 60 k-points): 17 s on 16 vCPUs (AMD EPYC).", "r²SCAN single point (44 atoms, 60 k-points): 64 s on 16 vCPUs (Intel Xeon).", "Together these used 22 vCPU-minutes."]}}